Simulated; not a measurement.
{"formula": "CaHI", "space_group": "P4/nmm", "property": "refractive index and optical absorption", "method": {"name": "r²SCAN+rVV10 by independent particles, moved to HSE06's gap, without excitons, local fields, phonons or spin–orbit coupling", "program": "dft", "known_error": "In our tests on 54 crystals with direct gaps over 1.2 eV, it missed the refractive index measured below the gap by 3% on average, while Abbe numbers were about a quarter too high, and absorption near the edge was often only half the measured."}, "notes": ["Local fields would lower the index and the absorption most for light polarised perpendicular to its layers. In our tests on four layered semiconductors, that index less the one within the layers was 0.2 to 0.6 too high, so a large birefringence may be half the real one, and a small one many times too small or of the wrong sign. If p, d or f levels of I form a band edge, spin–orbit coupling mixes them, which can brighten a weak or forbidden transition, though not one that parity forbids.", "The onsets rest on HSE06's gap, which is too narrow in such halides, and leave out excitons, which lower a real edge and so take back part of that error. In our tests on five, that gap lay from 1.5 eV under the measured edge of absorption to 0.3 above it.", "The remaining notes are on the crystal's structure and ground state.", "The gap in r²SCAN+rVV10 is typically 20 to 30% too narrow, by our tests.", "With spin–orbit coupling a gap in r²SCAN+rVV10 is usually too narrow, so it needn't be nearer the real one than the gap without."], "caution": "Some of these results are doubtful; see the notes after them.", "values": {"refractive_index_at_long_wavelengths": 2.05, "electronic_permittivity": 4.21, "refractive_index_at_589_nm": 2.12, "refractive_index_at_589_nm_by_polarisation": {"across c": 2.12, "along c": 2.11}, "birefringence_at_long_wavelengths": 0.017, "birefringence_at_589_nm": 0.01, "abbe_number": 22, "onset_of_direct_absorption_at_1_per_μm_eV": 4.98, "onset_above_band_gap_eV": 0.85, "onset_of_direct_absorption_at_10_per_μm_eV": 5.13, "direct_absorption_at_589_nm_per_μm": 0, "efficiency_of_an_ideal_solar_cell_0.5_μm_thick_by_direct_absorption_percent": 0.0}, "structure": {"origin_choice": 2, "cell": {"a": 4.002, "c": 8.773}, "sites": [["Ca", "2c", 0.25, 0.25, 0.1382], ["H", "2a", 0.75, 0.25, 0], ["I", "2c", 0.25, 0.25, 0.6826]], "relaxed_in": "r²SCAN+rVV10", "starting_structure": "a measured one from the Crystallography Open Database"}, "ground_state": {"method": "r²SCAN+rVV10", "program": "dft", "energy_above_hull_meV_per_atom": 0, "magnetic_order": "none"}, "notes_on_the_results": {"notes": ["Every transition is moved up by 0.63 eV, which makes the least direct gap 4.50 eV, as in HSE06. The band gap in HSE06 is 4.12 eV, and without phonons nothing is absorbed between the two.", "The transition across r²SCAN+rVV10's least direct gap, at Z, is forbidden or nearly so: its Kane energy 2|p|²/m is under 0.01 eV. The first transition at that point whose mean Kane energy is 1 eV or more lies 0.62 eV higher.", "Direct absorption that is under 1 per μm, but can still matter in a thick piece, begins at the least direct gap of 4.50 eV.", "The polarisations' onsets lie close together: their spread, from where one reaches 1 per μm to where all do, is 0.02 eV.", "Up to 12 eV, the mean ε₂, smoothed, has peaks of 7.9 at 5.8 eV, 8.6 at 6.7 eV and 4.3 at 10.8 eV.", "Spin–orbit coupling, which is left out, narrows the least direct gap by 0.22 eV, and may move the onsets by as much.", "The remaining notes are on the crystal's structure and ground state.", "Its volume ends 5% smaller than in the measured structure from which it began. The calculation leaves out thermal and zero-point expansion."]}, "run_times": {"this_property": ["HSE06 single point with band energies (6 atoms, 75 k-points, bands at 6 k-points): 12 s on 16 vCPUs (AMD EPYC).", "r²SCAN+rVV10 single point with independent-particle optics, 2 runs (6 atoms, 128 k-points): 9 s (1 k-point for the optics, 24 empty bands) and 40 s (37 empty bands) on 4 vCPUs (AMD EPYC).", "Together these used 6.5 vCPU-minutes."]}}